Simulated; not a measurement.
{"formula": "TlCl", "space_group": "Pm-3m", "property": "the optical frequencies, with the atoms that move in each", "method": {"name": "lattice dynamics at Γ, starting from the crystal as relaxed in B3LYP", "program": "our DFT code", "run_in": "B3LYP", "as_run": ["Our DFT code calculated the vibrations at Γ by perturbation theory in B3LYP, for the relaxed crystal."], "by_quantity": ["highest phonon at Γ without LO–TO splitting: B3LYP; negative for an imaginary frequency, so the structure is unstable in this method"], "in_general": "The harmonic frequencies at the zone centre of the primitive cell are calculated in the ground state's own method and magnetic order, for a metal or an insulator. They leave out the longitudinal shift, anharmonicity and the rest of the zone, so they can't show that a crystal is stable. Against 15 or more crystals' measurements, r²SCAN's and HSE06's highest frequency was typically 2 or 3% off, more if soft. Our DFT code gives the force constants, or VASP the forces on displaced atoms, from which our own scripts take them. The scripts impose the crystal's symmetry and the acoustic sum rule, and find the modes.", "caveats": ["An imaginary frequency means that in B3LYP the crystal would distort along that vibration."]}, "notes": ["Our DFT code calculated the vibrations at Γ by perturbation theory in B3LYP, for the relaxed crystal."], "caution": "Some of these results are doubtful; see the notes after them.", "values": {"lowest_optical_vibration_at_Γ_in_cm⁻¹": -30, "highest_vibration_at_Γ_without_the_longitudinal_shift_in_cm⁻¹": -30}, "structure": {"cell": {"a": 3.976}, "sites": [["Tl", "1a", 0, 0, 0], ["Cl", "1b", 0.5, 0.5, 0.5]], "relaxed_in": "B3LYP", "starting_structure": "a measured one from the Crystallography Open Database"}, "notes_on_the_results": {"notes": ["Optical vibrations at Γ in cm⁻¹: 30i (×3). Its kinetic energy is 85% Cl and 15% Tl. In a polar crystal these are the transverse frequencies.", "An imaginary frequency means that in B3LYP the crystal would distort along that vibration. Moving the atoms along the vibration at 30i cm⁻¹ would lower the space group to P4mm, R3m or Amm2, or further, depending on how its components are combined.", "With an imaginary vibration, no element's frequency in step with its copies is given, nor the root mean square of all."]}, "run_times": {"this_calculation": ["Our DFT code, B3LYP DFPT Γ-point phonons with their ground state (2 atoms, 256 k-points): 26 s on 16 vCPUs (Intel Xeon)."]}}